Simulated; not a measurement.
{"formula": "Co2NiAl", "space_group": "I-4m2", "property": "plasma frequency and Fermi velocity", "method": {"name": "r²SCAN", "program": "The DFT code and BoltzTraP2 26.3.1", "known_error": "In our tests on 28 metals, its plasma frequencies missed the measured ones by 13% in the median and were mostly too high, most of all in the magnets Fe and FeSn, at 1.7 and 2.6 times the measured."}, "notes": ["BoltzTraP2 interpolated the bands from 405 irreducible k-points. The sums over the Fermi surface are at 300 K, without spin–orbit coupling. The plasma frequency is Drude's, unscreened. All electrons are taken to have one mean free path λ, which isn't calculated. Correlations that make electrons heavier are left out.", "These are the figures of the magnetic order that is given, and can change much with that order.", "The remaining notes are on the crystal's structure and ground state.", "r²SCAN puts the magnetic metals Cr, Fe and Co too low in energy beside many of their compounds, so one that has been made can seem unstable, most of all where that element is among its competing phases.", "r²SCAN can give a metal moments that are too large, or that the real one lacks, and can choose the wrong order."], "caution": "The crystal's structure or ground state is in some doubt; see the notes after the results.", "structure": {"cell": {"a": 3.985, "c": 5.754}, "sites": [["Co", "2a", 0, 0, 0], ["Co", "2c", 0, 0.5, 0.25], ["Ni", "2b", 0, 0, 0.5], ["Al", "2d", 0, 0.5, 0.75]], "relaxed_in": "r²SCAN", "starting_structure": "a calculated one from the Alexandria database"}, "values": {"plasma_frequency_eV": 6.73, "rms_fermi_velocity_1e5_m_per_s": 5.16, "resistivity_times_mean_free_path_1e-16_ohm_m2": 8.11, "lowest_plasma_frequency_eV": 6.67, "highest_plasma_frequency_eV": 6.76, "resistivity_times_mean_free_path_along_best_axis_1e-16_ohm_m2": 7.62, "resistivity_times_mean_free_path_along_worst_axis_1e-16_ohm_m2": 9.31, "spin_polarisation_of_current_percent": 80}, "ground_state": {"method": "r²SCAN", "program": "dft", "energy_above_hull_meV_per_atom": 91, "magnetic_order": "ferromagnetic"}, "notes_on_the_results": {"notes": ["The plasma frequency is 6.76 eV in the ab plane and 6.67 along c, with a root mean square of 6.73.", "The resistivity times λ is 7.62 × 10⁻¹⁶ Ω m² in the ab plane and 9.31 along c, with a harmonic mean of 8.11.", "The mean plasma frequency is 6.39 eV for the majority spin and 2.11 eV for the minority spin, which add in squares. In these sums the two spins have 0.16 and 0.59 states per eV and atom, with root-mean-square velocities of 10.7 and 1.82 × 10⁵ m/s. With one relaxation time, the current's spin polarisation is 80%, in favour of the majority spin.", "The remaining notes are on the crystal's structure and ground state.", "The crystal's relaxation moved far from the starting structure.", "The crystal's structure is within 0.1 Å of space group F-43m."]}, "run_times": {"this_property": ["r²SCAN single point with band energies, 3 runs (4 atoms, 17×17×17 k-mesh, spin-polarised): from 9 s (bands at 163 k-points) to 16 s (bands at 320 k-points) on 16 vCPUs (AMD EPYC), summing to 38 s.", "BoltzTraP2, band interpolation and Boltzmann transport, 2 runs (4 atoms, 7 bands): 14 s (163 irreducible k-points) and 15 s (405 irreducible k-points) on 4 vCPUs (AMD EPYC).", "Together these used 12 vCPU-minutes."]}}